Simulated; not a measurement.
{"subject": "A step of wet etching: the Si–Ge bond of SiH(GeH₃)(OH)–GeH₃, attacked in water by HF₂⁻, with 3 further water molecules", "context": "The cluster is a free molecule that stands for one site of SiGe, with no lattice to hold it. The etchant is met in buffered and dilute HF. Clusters and etchants are crossed systematically, so this needn't be a workable etch, and one step's rate isn't a film's etch rate.", "cluster_smiles": "O[SiH:1]([GeH3])[GeH3:2]", "etchant_smiles": "[F-:3].F", "numbered_atoms": "1 is the centre, 2 leaves it, and 3 or an atom like it attacks. Protons on N, O, S and halogens are free to move, so the names are of the starting forms.", "total_charge": -1, "method": {"search": "A learned potential (OrbMol-v2), with a correction for the solvent that we fitted to DFT, searched at random for the complexes, intermediates and saddles, with protons passing directly or by way of the other molecules. It kept only paths on which the named etchant breaks the named bond, though a water may bind the centre too, and which leave the cluster's other bonds whole. So an attack by another of the molecules, on another bond or on a capping group may be faster. Most of that search ran on a quicker network that we taught to copy the potential, which then refined the lowest. All structures are closed shells, so no path by way of radicals, or of the solid's own electrons and holes, was searched.", "structures_and_vibrations": "B3LYP-D4 in PySCF, in a C-PCM continuum of water with SMD's radii (but at least 2 Å for metals), then converged the lowest candidates, followed each saddle downhill to both its ends by relaxations in short steps, and gave the vibrations, by differences of its forces. Its basis is def2-SVP on H to F, and def2-TZVP on heavier atoms without the main groups' f functions, with diffuse functions on N, chalcogens and halogens. Every structure, vibration and energy here is from DFT or beyond. ", "energies": "Final energies are single points by PySCF, in the def2-TZVPD basis with density fitting, in SMD's continuum of water at 25 °C, with SMD18's radii for Br and I and at least 2 Å for each metal. Elements past Kr have def2's scalar-relativistic core potentials, and there is no other relativity, no spin–orbit coupling and no counterpoise correction. The second continuum is C-PCM, with 1.2 times the van der Waals radii (1.32 Å for H, and at least 2.4 Å for metals) and no surface tensions. The values in a vacuum are on the same structures. There most ions with two or more negative charges don't bind their last electrons, which only the basis holds in. CCSD(T) is a composite estimate of its basis limit in a vacuum, with ωB97M-V's solvation energy added: Hartree–Fock in quadruple zeta, MP2's correlation extrapolated from triple and quadruple zeta (both by PySCF), and Psi4's DLPNO-CCSD(T) less its local MP2 in triple zeta, with its normal cut-offs, but for a tight one on pairs and looser ones on triples. The bases are jun-cc-pV(n+d)Z for H, B to F and Al to Cl, cc-pwCVnZ for the d block, and aug-cc-pwCVnZ less its highest diffuse shell for the heavier p block, with core potentials from Cu on. The d block's outer cores and the heavier p block's d shells are correlated, and other cores are frozen. On 14 small reactions of ours, the local approximation was 0.014 eV (0.6% of their mean size) from canonical CCSD(T) on average, and at most 0.04 eV (3%), and bound every complex a little too weakly.", "charges_and_bond_orders": "Charges, Wiberg's bond orders (both in intrinsic atomic orbitals) and frontier levels are ωB97M-V's in SMD. Atoms are numbered by their lines in that point's own structure, and angles are in degrees.", "free_energies": "A free energy adds to each method's energy the zero-point and thermal terms of a rigid rotor and harmonic oscillator, with Grimme's free-rotor entropy for soft modes, at 1 mol/L. Each state is the lowest arrangement that was found for it, with no symmetry number or entropy of conformers, so values are for one bond. Changes of conformer and of hydrogen bonds, the moves of protons away from an intermediate's centre or within the reactants' and products' complexes, and a metal's uptake of water are all taken to be fast.", "barriers_and_rates": "The barrier is the largest rise in free energy along the path, from the separate reactants, their complex, or any intermediate that is reached before that rise's top. B3LYP-D4, with estimated thermal terms, judges which minima off the path are so reached. But where such a minimum seemed deep enough to raise the barrier, and its way in lay within about 30 kJ/mol of that top, ωB97M-V at 25 °C settles it for all methods. Every method's barrier is along the path that is lowest by ωB97M-V, which needn't be its own lowest. Rates are Eyring's, with no tunnelling or recrossing. The continuum is that of pure water at 25 °C at every temperature, which is a rough stand-in for a hot or concentrated bath, and its own entropy is counted in the energy. Bringing molecules together costs a gas's entropy here, so a barrier from the separate reactants probably grows too fast with temperature, by roughly 15 kJ/mol in 100 K, and these rates give no reliable activation energy."}, "known_errors": "These calculations missed their check against measurements, in every method. On 31 measured rates of molecules in water, ωB97M-V's barriers are 13 kJ/mol (17%) off on average, which is over a hundredfold in rate. It orders 49 of 53 clearly different pairs of molecules' rates rightly, but its differences are about as far off as the measured ones are large. Against 19 etch rates of Si, Ge and their compounds, each taken as one site's barrier, it's 27 kJ/mol (30%) off, and orders only 16 of 21 clear pairs rightly, so it doesn't predict selectivities. Its 22 activation energies are 30 kJ/mol (51%) too low on average. No molecule tested an oxidation, fluoride's attack on Si, or any bond of Si or Ge but Si–O, and nothing tested HfO₂, ZrO₂, a low-k film or any III–V compound but AlN. For bonds of Ge, ωB97M-V rightly makes SiGe slower than Si in TMAH, but with a barrier 40 kJ/mol (46%) too high. That of Ge in H₂O₂ is 57 (83%) too high, which wrongly makes it slower than Si there, though it really etches far faster. In our own tests, three new searches in place of the one, with an earlier and less thorough way of following them up, moved 102 barriers by 4 kJ/mol (6%) on average, 13 of them by over 10, and by at most 26. Converging and vibrating the structures again in a triple-zeta basis on every atom moved 21 smaller cases' barriers by 1.2 kJ/mol (1.4%) on average, and by at most 4. The forces leave out the grid's response. Adding it, on a finer grid, moved 34 structures' free energies by 0.3 kJ/mol on average (0.4% of a typical barrier), and by at most 3.", "separate_reactants": {"about": "The zero of every level is the cluster alone at 1 mol/L, and the etchant together with its waters at 1 mol/L, each in the continuum. The etchant's waters are arranged as in a further search, for forms with fewer hydrogen bonds, whose softer vibrations lower the free energy. ", "cluster": {"centre": "Si2", "centre's_charge": 0.78, "centre's_neighbours": [{"atoms": "Si2–Ge4", "group": "GeH₃, which leaves", "length_ang": 2.397, "bond_order": 0.95, "charge": 0.18}, {"atoms": "Si2–O1", "group": "OH", "length_ang": 1.675, "bond_order": 0.74, "charge": -0.91, "hydrogen_bonds_accepted": 0, "angle_from_the_leaving_atom": 111}, {"atoms": "Si2–Ge3", "group": "GeH₃", "length_ang": 2.397, "bond_order": 0.95, "charge": 0.18, "angle_from_the_leaving_atom": 110}, {"atoms": "Si2–H6", "group": "H", "length_ang": 1.485, "bond_order": 0.93, "charge": -0.14, "angle_from_the_leaving_atom": 110}], "highest_filled_eV": -9.087, "lowest_empty_eV": 0.9}, "etchant_with_its_waters": {"molecules": "HF₂⁻ + 3 H₂O", "highest_filled_eV": -11.33, "imaginary_modes_counted_as_real_per_cm": ["52i"]}}, "mechanism": "associative: the centre takes a new group, and the bond breaks afterwards", "lowest_path_found": [{"point": "the reactants' complex", "molecules": "Ge₂SiH₈O + HF₂⁻ + 3 H₂O", "free_energy_at_25_C_kJ_per_mol": {"ωB97M-V": 28.7, "PBE0-D3(BJ)": 20.9, "r²SCAN-D4": 19.8, "LC-ωPBE-D3(BJ)": 29.6, "ωB97M-V in C-PCM": 26.8}, "energy_without_thermal_terms_by_ωB97M-V_kJ_per_mol": -42.8, "centre": "Si2", "centre's_charge": 0.79, "centre's_neighbours": [{"atoms": "Si2–Ge4", "group": "GeH₃, which leaves", "length_ang": 2.397, "bond_order": 0.95, "charge": 0.17}, {"atoms": "Si2–O1", "group": "OH", "length_ang": 1.656, "bond_order": 0.78, "charge": -0.94, "hydrogen_bonds_accepted": 0, "angle_from_the_leaving_atom": 112}, {"atoms": "Si2–Ge3", "group": "GeH₃", "length_ang": 2.399, "bond_order": 0.94, "charge": 0.18, "angle_from_the_leaving_atom": 109}, {"atoms": "Si2–H11", "group": "H", "length_ang": 1.488, "bond_order": 0.92, "charge": -0.15, "angle_from_the_leaving_atom": 109}], "imaginary_modes_counted_as_real_per_cm": ["94i"]}, {"point": "saddle 1", "what": "Between the two ends of its descents, Si2–F5 forms.", "unstable_mode_per_cm": "100i", "that_mode_mostly_changes": ["Si2–F5"], "free_energy_at_25_C_kJ_per_mol": {"ωB97M-V": 56.4, "PBE0-D3(BJ)": 59.0, "r²SCAN-D4": 49.0, "LC-ωPBE-D3(BJ)": 67.8, "ωB97M-V in C-PCM": 50.5}, "energy_without_thermal_terms_by_ωB97M-V_kJ_per_mol": -19.9, "centre": "Si2", "centre's_charge": 0.9, "centre's_neighbours": [{"atoms": "Si2–Ge4", "group": "GeH₃, which leaves", "length_ang": 2.401, "bond_order": 0.91, "charge": 0.15}, {"atoms": "Si2–O1", "group": "OH", "length_ang": 1.668, "bond_order": 0.75, "charge": -0.92, "hydrogen_bonds_accepted": 0, "angle_from_the_leaving_atom": 120}, {"atoms": "Si2–Ge3", "group": "GeH₃", "length_ang": 2.448, "bond_order": 0.85, "charge": 0.08, "angle_from_the_leaving_atom": 99}, {"atoms": "Si2–F5", "group": "F", "length_ang": 2.13, "bond_order": 0.21, "charge": -0.64, "hydrogen_bonds_accepted": 2, "angle_from_the_leaving_atom": 82}, {"atoms": "Si2–H11", "group": "H", "length_ang": 1.487, "bond_order": 0.87, "charge": -0.19, "angle_from_the_leaving_atom": 116}], "other_imaginary_modes_counted_as_real_per_cm": ["19i"]}, {"point": "intermediate 1", "what": "an adduct", "molecules": "Ge₂SiH₈OF⁻ + HF + 3 H₂O", "free_energy_at_25_C_kJ_per_mol": {"ωB97M-V": 44.1, "PBE0-D3(BJ)": 46.9, "r²SCAN-D4": 41.5, "LC-ωPBE-D3(BJ)": 50.3, "ωB97M-V in C-PCM": 34.0}, "energy_without_thermal_terms_by_ωB97M-V_kJ_per_mol": -30.2, "centre": "Si2", "centre's_charge": 0.86, "centre's_neighbours": [{"atoms": "Si2–Ge4", "group": "GeH₃, which leaves", "length_ang": 2.406, "bond_order": 0.93, "charge": 0.16}, {"atoms": "Si2–O1", "group": "OH", "length_ang": 1.888, "bond_order": 0.44, "charge": -0.81, "hydrogen_bonds_accepted": 2, "angle_from_the_leaving_atom": 91}, {"atoms": "Si2–Ge3", "group": "GeH₃", "length_ang": 2.404, "bond_order": 0.93, "charge": 0.15, "angle_from_the_leaving_atom": 117}, {"atoms": "Si2–F5", "group": "F", "length_ang": 1.783, "bond_order": 0.41, "charge": -0.69, "hydrogen_bonds_accepted": 0, "angle_from_the_leaving_atom": 91}, {"atoms": "Si2–H11", "group": "H", "length_ang": 1.486, "bond_order": 0.9, "charge": -0.18, "angle_from_the_leaving_atom": 122}]}, {"point": "saddle 2", "what": "Between the two ends of its descents, Si2–Ge4 breaks.", "unstable_mode_per_cm": "61i", "that_mode_mostly_changes": ["Si2–Ge4"], "free_energy_at_25_C_kJ_per_mol": {"ωB97M-V": 55.1, "PBE0-D3(BJ)": 56.6, "r²SCAN-D4": 49.7, "LC-ωPBE-D3(BJ)": 79.7, "ωB97M-V in C-PCM": 45.7}, "energy_without_thermal_terms_by_ωB97M-V_kJ_per_mol": -21.3, "centre": "Si2", "centre's_charge": 1.21, "centre's_neighbours": [{"atoms": "Si2–Ge4", "group": "GeH₃, which leaves", "length_ang": 3.088, "bond_order": 0.29, "charge": -0.27}, {"atoms": "Si2–O1", "group": "OH", "length_ang": 1.661, "bond_order": 0.74, "charge": -0.89, "hydrogen_bonds_accepted": 1, "angle_from_the_leaving_atom": 86}, {"atoms": "Si2–Ge3", "group": "GeH₃", "length_ang": 2.378, "bond_order": 0.94, "charge": 0.16, "angle_from_the_leaving_atom": 80}, {"atoms": "Si2–F5", "group": "F", "length_ang": 1.677, "bond_order": 0.52, "charge": -0.64, "hydrogen_bonds_accepted": 0, "angle_from_the_leaving_atom": 175}, {"atoms": "Si2–H11", "group": "H", "length_ang": 1.476, "bond_order": 0.87, "charge": -0.19, "angle_from_the_leaving_atom": 77}]}, {"point": "intermediate 2", "what": "an intermediate with the bond broken and a new group on the centre", "molecules": "GeSiH₅OF + GeH₃⁻ + HF + 3 H₂O", "free_energy_at_25_C_kJ_per_mol": {"ωB97M-V": 49.6, "PBE0-D3(BJ)": 54.6, "r²SCAN-D4": 46.1, "LC-ωPBE-D3(BJ)": 78.5, "ωB97M-V in C-PCM": 42.5}, "energy_without_thermal_terms_by_ωB97M-V_kJ_per_mol": -22.7, "centre": "Si2", "centre's_charge": 1.28, "centre's_neighbours": [{"atoms": "Si2–Ge4", "group": "GeH₃, which leaves", "length_ang": 3.604, "bond_order": 0.1, "charge": -0.35}, {"atoms": "Si2–O1", "group": "OH", "length_ang": 1.643, "bond_order": 0.78, "charge": -0.9, "hydrogen_bonds_accepted": 1, "angle_from_the_leaving_atom": 80}, {"atoms": "Si2–Ge3", "group": "GeH₃", "length_ang": 2.388, "bond_order": 0.94, "charge": 0.16, "angle_from_the_leaving_atom": 75}, {"atoms": "Si2–F5", "group": "F", "length_ang": 1.648, "bond_order": 0.57, "charge": -0.61, "hydrogen_bonds_accepted": 0, "angle_from_the_leaving_atom": 177}, {"atoms": "Si2–H11", "group": "H", "length_ang": 1.477, "bond_order": 0.88, "charge": -0.19, "angle_from_the_leaving_atom": 75}]}, {"point": "saddle 3", "what": "Between the two ends of its descents, Si2–F5 forms.", "unstable_mode_per_cm": "135i", "that_mode_mostly_changes": ["Si2–F5"], "free_energy_at_25_C_kJ_per_mol": {"ωB97M-V": 56.8, "PBE0-D3(BJ)": 65.9, "r²SCAN-D4": 51.2, "LC-ωPBE-D3(BJ)": 85.0, "ωB97M-V in C-PCM": 56.3}, "energy_without_thermal_terms_by_ωB97M-V_kJ_per_mol": -14.4, "centre": "Si2", "centre's_charge": 1.32, "centre's_neighbours": [{"atoms": "Si2–Ge4", "group": "GeH₃, which leaves", "length_ang": 6.132, "bond_order": 0, "charge": -0.39}, {"atoms": "Si2–O1", "group": "OH", "length_ang": 1.664, "bond_order": 0.73, "charge": -0.89, "hydrogen_bonds_accepted": 1, "angle_from_the_leaving_atom": 76}, {"atoms": "Si2–Ge3", "group": "GeH₃", "length_ang": 2.388, "bond_order": 0.93, "charge": 0.16, "angle_from_the_leaving_atom": 42}, {"atoms": "Si2–F5", "group": "F", "length_ang": 2.462, "bond_order": 0.13, "charge": -0.64, "hydrogen_bonds_accepted": 1, "angle_from_the_leaving_atom": 78}, {"atoms": "Si2–F6", "group": "F", "length_ang": 1.653, "bond_order": 0.56, "charge": -0.62, "hydrogen_bonds_accepted": 0, "angle_from_the_leaving_atom": 105}, {"atoms": "Si2–H11", "group": "H", "length_ang": 1.475, "bond_order": 0.87, "charge": -0.19, "angle_from_the_leaving_atom": 150}]}, {"point": "intermediate 3", "what": "an intermediate with the bond broken and a new group on the centre", "molecules": "GeSiH₅OF₂⁻ + GeH₃⁻ + H₃O⁺ + 2 H₂O", "free_energy_at_25_C_kJ_per_mol": {"ωB97M-V": 41.3, "PBE0-D3(BJ)": 50.0, "r²SCAN-D4": 35.5, "LC-ωPBE-D3(BJ)": 70.7, "ωB97M-V in C-PCM": 41.8}, "energy_without_thermal_terms_by_ωB97M-V_kJ_per_mol": -39.6, "centre": "Si2", "centre's_charge": 1.36, "centre's_neighbours": [{"atoms": "Si2–Ge4", "group": "GeH₃, which leaves", "length_ang": 5.91, "bond_order": 0, "charge": -0.39}, {"atoms": "Si2–O1", "group": "OH", "length_ang": 1.711, "bond_order": 0.65, "charge": -0.85, "hydrogen_bonds_accepted": 1, "angle_from_the_leaving_atom": 87}, {"atoms": "Si2–Ge3", "group": "GeH₃", "length_ang": 2.4, "bond_order": 0.89, "charge": 0.11, "angle_from_the_leaving_atom": 48}, {"atoms": "Si2–F5", "group": "F", "length_ang": 1.765, "bond_order": 0.43, "charge": -0.64, "hydrogen_bonds_accepted": 1, "angle_from_the_leaving_atom": 53}, {"atoms": "Si2–F6", "group": "F", "length_ang": 1.751, "bond_order": 0.45, "charge": -0.67, "hydrogen_bonds_accepted": 0, "angle_from_the_leaving_atom": 128}, {"atoms": "Si2–H11", "group": "H", "length_ang": 1.484, "bond_order": 0.86, "charge": -0.22, "angle_from_the_leaving_atom": 135}]}, {"point": "saddle 4", "what": "Between the two ends of its descents, H20 moves from O7 to Ge4.", "unstable_mode_per_cm": "693i", "that_mode_mostly_changes": ["Ge4–H20", "O7–H20"], "free_energy_at_25_C_kJ_per_mol": {"ωB97M-V": 35.2, "PBE0-D3(BJ)": 44.4, "r²SCAN-D4": 24.3, "LC-ωPBE-D3(BJ)": 58.7, "ωB97M-V in C-PCM": 26.6}, "energy_without_thermal_terms_by_ωB97M-V_kJ_per_mol": -30.5, "note": "By ωB97M-V, with the thermal terms, it lies under a neighbouring minimum, and so is no barrier from that side.", "centre": "Si2", "centre's_charge": 1.36, "centre's_neighbours": [{"atoms": "Si2–Ge4", "group": "GeH₃, which leaves", "length_ang": 7.194, "bond_order": 0, "charge": -0.22}, {"atoms": "Si2–O1", "group": "OH", "length_ang": 1.699, "bond_order": 0.67, "charge": -0.88, "hydrogen_bonds_accepted": 1, "angle_from_the_leaving_atom": 48}, {"atoms": "Si2–Ge3", "group": "GeH₃", "length_ang": 2.402, "bond_order": 0.89, "charge": 0.1, "angle_from_the_leaving_atom": 75}, {"atoms": "Si2–F5", "group": "F", "length_ang": 1.732, "bond_order": 0.46, "charge": -0.67, "hydrogen_bonds_accepted": 0, "angle_from_the_leaving_atom": 110}, {"atoms": "Si2–F6", "group": "F", "length_ang": 1.801, "bond_order": 0.41, "charge": -0.64, "hydrogen_bonds_accepted": 1, "angle_from_the_leaving_atom": 70}, {"atoms": "Si2–H11", "group": "H", "length_ang": 1.484, "bond_order": 0.86, "charge": -0.22, "angle_from_the_leaving_atom": 153}], "other_changing_bonds": [{"atoms": "Ge4–H20", "length_ang": 1.955, "bond_order": 0.44}, {"atoms": "O7–H20", "length_ang": 1.155, "bond_order": 0.48}]}, {"point": "the products' complex", "molecules": "GeSiH₅OF₂⁻ + GeH₄ + 3 H₂O", "free_energy_at_25_C_kJ_per_mol": {"ωB97M-V": -83.3, "PBE0-D3(BJ)": -56.3, "r²SCAN-D4": -75.5, "LC-ωPBE-D3(BJ)": -65.7, "ωB97M-V in C-PCM": -81.5}, "energy_without_thermal_terms_by_ωB97M-V_kJ_per_mol": -152.4, "centre": "Si2", "centre's_charge": 1.36, "centre's_neighbours": [{"atoms": "Si2–Ge4", "group": "GeH₄, which leaves", "length_ang": 5.323, "bond_order": 0, "charge": 0.39}, {"atoms": "Si2–O1", "group": "OH", "length_ang": 1.696, "bond_order": 0.68, "charge": -0.87, "hydrogen_bonds_accepted": 1}, {"atoms": "Si2–Ge3", "group": "GeH₃", "length_ang": 2.403, "bond_order": 0.88, "charge": 0.1}, {"atoms": "Si2–F5", "group": "F", "length_ang": 1.735, "bond_order": 0.46, "charge": -0.67, "hydrogen_bonds_accepted": 0}, {"atoms": "Si2–F6", "group": "F", "length_ang": 1.794, "bond_order": 0.41, "charge": -0.65, "hydrogen_bonds_accepted": 1}, {"atoms": "Si2–H11", "group": "H", "length_ang": 1.485, "bond_order": 0.85, "charge": -0.22}], "imaginary_modes_counted_as_real_per_cm": ["21i"]}], "barrier": {"at_25_C_kJ_per_mol": {"ωB97M-V": 56.8, "PBE0-D3(BJ)": 65.9, "r²SCAN-D4": 51.2, "LC-ωPBE-D3(BJ)": 85.0, "ωB97M-V in C-PCM": 56.3}, "range_over_the_methods_kJ_per_mol": 33.8, "that_range_as_percent_of_ωB97M-V's_barrier": 60, "by_ωB97M-V_it_runs": "from the separate reactants to saddle 3", "its_parts_by_ωB97M-V_kJ_per_mol": {"energy_in_a_vacuum": -79.5, "the_continuum": 65.0, "zero_point_energy": 6.5, "thermal_enthalpy": -7.2, "minus_T_times_entropy": 71.9}, "the_same_rise_by_the_structures'_B3LYP-D4_kJ_per_mol": 82.0}, "rates": [{"celsius": 25, "barrier_by_ωB97M-V_kJ_per_mol": 56.8, "log10_of_the_rate_per_second_with_1_mol_per_L_of_etchant": {"ωB97M-V": 2.8, "PBE0-D3(BJ)": 1.3, "r²SCAN-D4": 3.8, "LC-ωPBE-D3(BJ)": -2.1, "ωB97M-V in C-PCM": 2.9}, "log10_of_the_dilute_rate_constant_from_the_separate_reactants_by_ωB97M-V_L_per_mol_s": 2.8}, {"celsius": 80, "barrier_by_ωB97M-V_kJ_per_mol": 69.3, "log10_of_the_rate_per_second_with_1_mol_per_L_of_etchant": {"ωB97M-V": 2.6, "PBE0-D3(BJ)": 1.3, "r²SCAN-D4": 3.4, "LC-ωPBE-D3(BJ)": -1.6, "ωB97M-V in C-PCM": 2.7}}], "another_path": {"mechanism": "associative: the centre takes a new group, and the bond breaks afterwards", "points": ["the reactants' complex", "saddle 1", "intermediate 1", "saddle 2", "intermediate 2", {"point": "saddle 5", "what": "Between the two ends of its descents, H23 moves from O1 to O9 and H24 moves from O9 to O7.", "unstable_mode_per_cm": "562i", "that_mode_mostly_changes": ["O7–H24", "O9–H24"], "free_energy_at_25_C_kJ_per_mol": {"ωB97M-V": 73.9, "PBE0-D3(BJ)": 71.7, "r²SCAN-D4": 56.4, "LC-ωPBE-D3(BJ)": 94.8, "ωB97M-V in C-PCM": 70.2}, "energy_without_thermal_terms_by_ωB97M-V_kJ_per_mol": 21.8, "note": "By ωB97M-V, with the thermal terms, it lies under a neighbouring minimum, and so is no barrier from that side.", "centre": "Si2", "centre's_charge": 1.29, "centre's_neighbours": [{"atoms": "Si2–Ge4", "group": "GeH₃, which leaves", "length_ang": 4.876, "bond_order": 0, "charge": -0.4}, {"atoms": "Si2–O1", "group": "O", "length_ang": 1.603, "bond_order": 0.92, "charge": -0.98, "hydrogen_bonds_accepted": 2, "angle_from_the_leaving_atom": 55}, {"atoms": "Si2–Ge3", "group": "GeH₃", "length_ang": 2.392, "bond_order": 0.92, "charge": 0.14, "angle_from_the_leaving_atom": 129}, {"atoms": "Si2–F6", "group": "F", "length_ang": 1.657, "bond_order": 0.56, "charge": -0.59, "hydrogen_bonds_accepted": 1, "angle_from_the_leaving_atom": 56}, {"atoms": "Si2–H11", "group": "H", "length_ang": 1.485, "bond_order": 0.87, "charge": -0.19, "angle_from_the_leaving_atom": 116}], "other_changing_bonds": [{"atoms": "O1–H23", "length_ang": 1.452, "bond_order": 0.23}, {"atoms": "O7–H24", "length_ang": 1.255, "bond_order": 0.38}, {"atoms": "O9–H23", "length_ang": 1.053, "bond_order": 0.61}, {"atoms": "O9–H24", "length_ang": 1.169, "bond_order": 0.46}], "other_imaginary_modes_counted_as_real_per_cm": ["19i"]}, {"point": "intermediate 4", "what": "an intermediate with the bond broken and a new group on the centre", "molecules": "GeSiH₄OF⁻ + GeH₃⁻ + HF + H₃O⁺ + 2 H₂O", "free_energy_at_25_C_kJ_per_mol": {"ωB97M-V": 77.1, "PBE0-D3(BJ)": 74.7, "r²SCAN-D4": 60.6, "LC-ωPBE-D3(BJ)": 97.9, "ωB97M-V in C-PCM": 69.8}, "energy_without_thermal_terms_by_ωB97M-V_kJ_per_mol": 13.4, "centre": "Si2", "centre's_charge": 1.31, "centre's_neighbours": [{"atoms": "Si2–Ge4", "group": "GeH₃, which leaves", "length_ang": 7.614, "bond_order": 0, "charge": -0.33}, {"atoms": "Si2–O1", "group": "O", "length_ang": 1.607, "bond_order": 0.9, "charge": -0.99, "hydrogen_bonds_accepted": 3, "angle_from_the_leaving_atom": 33}, {"atoms": "Si2–Ge3", "group": "GeH₃", "length_ang": 2.392, "bond_order": 0.92, "charge": 0.14, "angle_from_the_leaving_atom": 81}, {"atoms": "Si2–F6", "group": "F", "length_ang": 1.645, "bond_order": 0.58, "charge": -0.61, "hydrogen_bonds_accepted": 0, "angle_from_the_leaving_atom": 109}, {"atoms": "Si2–H11", "group": "H", "length_ang": 1.487, "bond_order": 0.86, "charge": -0.2, "angle_from_the_leaving_atom": 139}]}, {"point": "saddle 6", "what": "Between the two ends of its descents, H20 moves from O7 to Ge4.", "unstable_mode_per_cm": "673i", "that_mode_mostly_changes": ["Ge4–H20", "O7–H20"], "free_energy_at_25_C_kJ_per_mol": {"ωB97M-V": 70.3, "PBE0-D3(BJ)": 67.1, "r²SCAN-D4": 51.0, "LC-ωPBE-D3(BJ)": 88.4, "ωB97M-V in C-PCM": 59.8}, "energy_without_thermal_terms_by_ωB97M-V_kJ_per_mol": 15.8, "note": "By ωB97M-V, with the thermal terms, it lies under a neighbouring minimum, and so is no barrier from that side.", "centre": "Si2", "centre's_charge": 1.31, "centre's_neighbours": [{"atoms": "Si2–Ge4", "group": "GeH₃, which leaves", "length_ang": 7.514, "bond_order": 0, "charge": -0.22}, {"atoms": "Si2–O1", "group": "O", "length_ang": 1.607, "bond_order": 0.9, "charge": -0.99, "hydrogen_bonds_accepted": 3, "angle_from_the_leaving_atom": 33}, {"atoms": "Si2–Ge3", "group": "GeH₃", "length_ang": 2.392, "bond_order": 0.92, "charge": 0.14, "angle_from_the_leaving_atom": 80}, {"atoms": "Si2–F6", "group": "F", "length_ang": 1.645, "bond_order": 0.58, "charge": -0.61, "hydrogen_bonds_accepted": 0, "angle_from_the_leaving_atom": 109}, {"atoms": "Si2–H11", "group": "H", "length_ang": 1.487, "bond_order": 0.86, "charge": -0.2, "angle_from_the_leaving_atom": 140}], "other_changing_bonds": [{"atoms": "Ge4–H20", "length_ang": 1.958, "bond_order": 0.43}, {"atoms": "O7–H20", "length_ang": 1.153, "bond_order": 0.48}]}, "the products' complex"], "barrier_at_25_C_kJ_per_mol": {"ωB97M-V": 77.1, "PBE0-D3(BJ)": 74.7, "r²SCAN-D4": 60.6, "LC-ωPBE-D3(BJ)": 97.9, "ωB97M-V in C-PCM": 70.2}}, "net_reaction": {"about": "That bond's reaction with the neutral reagent, between separate molecules in the continuum with no explicit water, each at 1 mol/L but for water, which is pure. Against eight measured equilibria, ωB97M-V's net reactions are 28 kJ/mol (109%) too favourable for the four in which HF replaces a borate's OH, and 6 (47%) off on average for the rest. Against the NBS tables (Wagman et al., J. Phys. Chem. Ref. Data 11, Suppl. 2, 1982), ωB97M-V in SMD hydrates a lone HF 14 kJ/mol (43%) too weakly, and a water 4 kJ/mol (16%) too strongly, which by itself makes the side with HF too high.", "smiles": "F + O[SiH]([GeH3])[GeH3] >> O[SiH](F)[GeH3] + [GeH4]", "free_energy_at_25_C_kJ_per_mol": {"ωB97M-V": -129.8, "PBE0-D3(BJ)": -110.2, "r²SCAN-D4": -126.0, "LC-ωPBE-D3(BJ)": -119.5, "CCSD(T)": -124.3, "ωB97M-V in C-PCM": -130.0}, "energy_without_thermal_terms_by_ωB97M-V_kJ_per_mol": -122.3}, "other_saddles_or_held_points": {"about": "These are the structures' own B3LYP-D4 energies, with no thermal terms, above the reactants' complex. None is on the paths above.", "list": [{"between": ["intermediate 3", "an intermediate with the bond broken and a new group on the centre"], "is_a_saddle": true, "energy_kJ_per_mol": 44.0, "changing_bonds_ang": ["O–H 1.15", "O–H 1.28"]}, {"between": ["intermediate 2", "an intermediate with the bond broken and a new group on the centre"], "is_a_saddle": true, "energy_kJ_per_mol": 70.4, "changing_bonds_ang": ["Si–F 2.17", "F–H 1.22", "O–H 1.54", "O–H 1.03", "O–H 1.14"]}]}, "starts_in_the_search": 9214, "series": ["Si(GeH₃)–GeH₃, with H or OH on the centre, in which what changes is the number of OH groups on the centre", "SiH(GeH₃)(OH)–GeH₃ with each etchant"], "structures_ang": {"the separate cluster": ["O -0.888 0.195 2.021", "Si 0.234 -0.151 0.826", "Ge 0.859 1.815 -0.393", "Ge -0.575 -1.838 -0.672", "H -1.759 0.521 1.744", "H 1.406 -0.667 1.578", "H 1.937 1.473 -1.443", "H 1.424 2.909 0.540", "H -0.359 2.405 -1.136", "H -1.830 -1.343 -1.421", "H -0.950 -3.135 0.079", "H 0.502 -2.183 -1.724"], "the reactants' complex": ["O -0.754 1.897 -1.619", "Si 0.284 0.781 -2.265", "Ge 2.584 1.290 -1.811", "Ge -0.187 -1.444 -1.509", "F 0.602 -1.544 3.092", "F -1.552 -2.225 2.759", "O -1.322 1.600 0.943", "O 1.095 0.830 2.003", "O -2.908 -0.656 1.099", "H -0.977 1.809 -0.643", "H 0.091 0.842 -3.739", "H 2.934 2.756 -2.155", "H 3.515 0.375 -2.641", "H 2.946 1.071 -0.324", "H 0.213 -1.640 -0.033", "H -1.689 -1.789 -1.641", "H 0.607 -2.469 -2.351", "H -0.472 -1.888 2.925", "H -1.898 0.800 1.006", "H -0.463 1.329 1.352", "H 1.689 0.702 1.246", "H 0.954 -0.073 2.380", "H -2.878 -1.082 0.228", "H -2.415 -1.272 1.697"], "saddle 1": ["O -0.713 1.181 0.757", "Si -1.467 -0.037 -0.098", "Ge -3.625 0.214 1.029", "Ge -1.025 -2.334 0.446", "F 0.390 -0.248 -1.120", "F 3.646 0.585 1.037", "O 1.337 1.807 -2.449", "O 1.712 2.436 0.237", "O 2.509 -1.213 -0.076", "H 0.191 1.483 0.504", "H -1.920 0.237 -1.487", "H -4.279 1.628 0.932", "H -4.717 -0.749 0.471", "H -3.607 -0.088 2.558", "H -0.635 -3.204 -0.773", "H -2.234 -3.033 1.121", "H 0.148 -2.440 1.454", "H 1.721 2.337 -0.742", "H 3.163 -0.204 0.578", "H 2.110 1.520 -2.958", "H 0.966 0.979 -2.049", "H 2.447 1.873 0.549", "H 1.665 -0.845 -0.483", "H 2.215 -1.884 0.561"], "intermediate 1": ["O 0.377 0.456 0.780", "Si -1.489 0.270 0.997", "Ge -1.895 2.503 0.207", "Ge -1.562 -1.498 -0.633", "F -3.231 0.088 1.329", "F 1.444 2.085 2.156", "O 1.256 0.614 -1.846", "O 2.627 -1.741 -1.428", "O 1.952 -1.706 1.235", "H 2.181 -2.502 -1.829", "H -1.196 0.001 2.429", "H -3.157 2.590 -0.691", "H -0.728 3.101 -0.620", "H -2.148 3.503 1.367", "H -1.435 -0.936 -2.074", "H -2.886 -2.304 -0.612", "H -0.416 -2.531 -0.495", "H 1.355 -0.916 1.150", "H 0.456 0.417 -2.358", "H 1.741 -0.247 -1.797", "H 2.428 -1.811 -0.460", "H 0.973 1.375 1.541", "H 2.680 -1.413 1.803", "H 0.673 0.604 -0.151"], "saddle 2": ["O 1.244 0.307 0.806", "Si 0.483 1.756 1.090", "Ge 0.565 3.392 -0.633", "Ge -1.755 0.682 -0.748", "F 1.592 2.372 2.187", "F 0.492 -3.424 -1.195", "O 1.237 -0.812 -1.648", "O 0.518 -1.771 2.425", "O -1.045 -2.857 0.551", "H -0.486 -2.489 1.295", "H -0.676 1.674 1.999", "H 0.851 2.741 -2.003", "H -0.788 4.127 -0.730", "H 1.661 4.470 -0.402", "H -1.389 0.117 -2.205", "H -2.424 -0.688 -0.239", "H -3.135 1.351 -1.189", "H -0.189 -3.191 -0.441", "H 1.045 -1.768 -1.544", "H 1.208 -0.102 -0.102", "H 0.869 -1.017 1.891", "H 1.290 -2.319 2.632", "H -1.588 -2.100 0.243", "H 0.420 -0.450 -2.040"], "intermediate 2": ["O 1.240 0.315 0.903", "Si 0.732 1.842 1.236", "Ge 0.591 3.303 -0.647", "Ge -2.059 0.637 -0.699", "F 1.944 2.447 2.175", "F 0.672 -3.270 -1.277", "O 1.221 -0.589 -1.574", "O 0.334 -1.776 2.416", "O -1.002 -2.898 0.392", "H -0.525 -2.521 1.187", "H -0.410 1.826 2.171", "H 0.630 2.536 -1.980", "H -0.703 4.136 -0.584", "H 1.788 4.288 -0.635", "H -1.348 0.125 -2.058", "H -2.538 -0.857 -0.300", "H -3.442 0.951 -1.458", "H -0.067 -3.119 -0.557", "H 1.125 -1.564 -1.525", "H 1.252 -0.026 -0.044", "H 0.734 -1.018 1.923", "H 1.085 -2.311 2.715", "H -1.592 -2.173 0.086", "H 0.339 -0.281 -1.867"], "saddle 3": ["O -0.080 2.781 0.775", "Si 0.335 2.745 -0.836", "Ge 0.107 0.660 -1.978", "Ge -1.871 -2.871 0.255", "F 2.263 1.612 0.196", "F -0.953 3.589 -1.436", "O 1.633 -0.307 1.402", "O -0.866 0.300 2.029", "O 1.455 -2.437 -0.135", "H 0.675 2.610 1.362", "H 1.472 3.621 -1.177", "H -0.541 0.904 -3.360", "H 1.453 -0.051 -2.208", "H -0.813 -0.290 -1.188", "H -2.859 -2.818 -1.004", "H -2.794 -3.878 1.095", "H -2.513 -1.556 0.932", "H 0.485 -2.668 -0.044", "H 1.601 -1.117 0.799", "H 1.963 0.617 0.794", "H -0.916 1.142 1.535", "H -1.463 -0.320 1.564", "H 0.681 -0.132 1.681", "H 1.544 -2.136 -1.054"], "intermediate 3": ["O -0.983 -1.226 2.267", "Si -2.115 -0.099 1.653", "Ge -2.103 0.311 -0.711", "Ge 2.137 1.697 -2.038", "F -0.925 1.173 1.935", "F -3.285 -1.381 1.415", "O 1.705 1.262 1.280", "O 1.393 -1.244 1.259", "O 1.050 -1.816 -1.237", "H 0.465 -1.289 1.686", "H -3.028 0.568 2.614", "H -1.890 -1.007 -1.503", "H -3.462 0.867 -1.209", "H -1.018 1.297 -1.206", "H 3.470 1.915 -2.901", "H 1.197 2.507 -3.050", "H 1.810 0.276 -2.730", "H 1.341 -1.035 -1.757", "H 1.838 1.518 0.323", "H 0.754 1.426 1.466", "H 1.624 -0.224 1.266", "H 1.269 -1.496 0.275", "H -1.336 -2.129 2.303", "H 0.093 -1.871 -1.400"], "saddle 4": ["O -1.955 -1.314 -0.632", "Si -2.621 0.084 -1.330", "Ge -1.146 1.847 -2.026", "Ge 3.430 -1.004 2.404", "F -2.483 -0.648 -2.893", "F -2.771 0.820 0.307", "O 1.503 0.322 0.356", "O -0.554 1.114 1.790", "O 0.689 -1.603 -1.233", "H -1.920 -1.282 0.337", "H -4.098 0.171 -1.456", "H -1.842 2.783 -3.052", "H 0.106 1.301 -2.758", "H -0.628 2.770 -0.896", "H 3.799 -0.226 3.732", "H 4.897 -1.411 1.970", "H 3.006 -2.379 3.064", "H -0.291 -1.576 -1.087", "H 0.693 0.613 0.890", "H 2.227 -0.169 1.109", "H -1.396 1.027 1.285", "H -0.658 0.533 2.559", "H 0.813 -1.363 -2.164", "H 1.201 -0.410 -0.276"], "the products' complex": ["O -0.928 -1.402 -0.315", "Si -2.146 -0.346 -0.845", "Ge -1.520 1.692 -1.952", "Ge 1.811 -1.627 2.479", "F -2.162 -1.162 -2.376", "F -2.131 0.481 0.747", "O 2.092 1.288 -0.307", "O 0.105 1.720 1.636", "O 1.415 -1.070 -1.714", "H -0.658 -1.257 0.605", "H -3.561 -0.719 -0.593", "H -2.699 2.255 -2.790", "H -0.370 1.473 -2.968", "H -1.073 2.851 -1.027", "H 2.447 -0.302 2.933", "H 2.307 -1.989 1.071", "H 2.190 -2.746 3.465", "H 0.565 -1.261 -1.250", "H 1.378 1.403 0.358", "H 0.279 -1.472 2.461", "H -0.723 1.275 1.350", "H 0.373 1.249 2.439", "H 1.152 -0.809 -2.609", "H 1.857 0.473 -0.800"], "saddle 5": ["O -0.984 -1.010 -1.001", "Si -1.972 0.114 -0.428", "Ge -1.814 2.141 -1.688", "Ge 1.464 -2.193 2.150", "F -1.202 -3.380 -0.811", "F -1.522 0.533 1.111", "O 2.328 0.372 0.247", "O 0.727 2.283 1.283", "O 1.278 -0.324 -1.822", "H -1.119 -2.350 -0.882", "H -3.358 -0.386 -0.245", "H -2.541 1.994 -3.042", "H -0.336 2.475 -1.981", "H -2.439 3.338 -0.942", "H 1.368 -3.669 1.539", "H -0.055 -2.160 2.651", "H 2.058 -2.673 3.557", "H 1.164 0.438 -2.414", "H 1.783 1.114 0.634", "H 2.157 -0.415 0.865", "H 0.995 2.555 2.174", "H -0.097 1.779 1.409", "H 0.314 -0.621 -1.520", "H 1.803 0.045 -0.844"], "intermediate 4": ["O -1.851 -0.510 -0.582", "Si -2.504 0.503 -1.645", "Ge -1.361 2.603 -1.642", "Ge 3.596 -1.405 2.492", "F -2.981 -2.348 0.436", "F -2.334 -0.102 -3.165", "O 1.742 0.164 0.411", "O -0.541 0.686 1.463", "O 0.590 -1.481 -1.191", "H -2.498 -1.544 -0.018", "H -3.978 0.627 -1.485", "H -1.918 3.575 -2.705", "H 0.143 2.399 -1.922", "H -1.493 3.286 -0.263", "H 4.767 -2.358 1.984", "H 2.969 -2.445 3.522", "H 4.474 -0.617 3.562", "H -0.341 -1.164 -1.020", "H 0.888 0.452 0.906", "H 2.354 -0.359 1.100", "H -0.783 1.626 1.432", "H -1.085 0.254 0.749", "H 0.748 -1.327 -2.136", "H 1.395 -0.514 -0.279"], "saddle 6": ["O -1.854 -0.515 -0.554", "Si -2.493 0.497 -1.626", "Ge -1.326 2.585 -1.637", "Ge 3.548 -1.373 2.432", "F -3.011 -2.321 0.485", "F -2.326 -0.121 -3.142", "O 1.783 0.179 0.394", "O -0.535 0.698 1.491", "O 0.576 -1.525 -1.187", "H -2.514 -1.528 0.021", "H -3.965 0.641 -1.471", "H -1.856 3.544 -2.726", "H 0.180 2.361 -1.890", "H -1.473 3.293 -0.273", "H 4.857 -2.109 1.930", "H 2.913 -2.579 3.237", "H 4.186 -0.602 3.659", "H -0.345 -1.194 -1.001", "H 0.944 0.467 0.888", "H 2.436 -0.398 1.148", "H -0.789 1.633 1.460", "H -1.075 0.261 0.778", "H 0.707 -1.397 -2.139", "H 1.431 -0.496 -0.276"]}, "run_times": ["search by a learned potential (OrbMol-v2) plus a model of solvation (24 atoms): 1,066 s on 32 vCPUs (AMD EPYC).", "convergence of saddles, with the descents to their ends, by B3LYP-D4 in C-PCM water, in PySCF, 10 runs (24 atoms): 396 to 2,112 s each on 8 vCPUs (AMD EPYC, Intel Xeon).", "relaxation of the lowest candidates by B3LYP-D4 in C-PCM water, in PySCF, 8 runs (24 atoms): 35 to 607 s each on 8 vCPUs (AMD EPYC).", "vibrations by B3LYP-D4 in C-PCM water, in PySCF, 12 runs (24 atoms): 656 to 893 s each on 16 vCPUs (AMD EPYC, Intel Xeon).", "search by a learned potential (OrbMol-v2) plus a model of solvation, 2 runs (12 atoms): 19 to 333 s each on 16 vCPUs (AMD EPYC).", "relaxation of the lowest candidates by B3LYP-D4 in C-PCM water, in PySCF, 5 runs (2 to 12 atoms): 12 to 109 s each on 4 vCPUs (AMD EPYC).", "vibrations by B3LYP-D4 in C-PCM water, in PySCF, 5 runs (2 to 12 atoms): 7 to 295 s each on 4 vCPUs (AMD EPYC).", "search by a learned potential (OrbMol-v2) plus a model of solvation, 3 runs (2 to 9 atoms): 11 to 191 s each on 4 vCPUs (AMD EPYC).", "def2-TZVPD single points in PySCF, in four functionals in SMD water, and in ωB97M-V also in C-PCM and a vacuum, 17 runs (2 to 24 atoms): 11 to 1,150 s each on 4 vCPUs (AMD EPYC, Intel Xeon)."]}